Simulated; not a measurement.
{"series": "Zn adatoms on metals' close-packed faces", "what_changes": "the substrate's metal", "about": "These values are gathered from the members' own records, and the series may have further members that aren't given here. A pair of members is compared in the methods that have both. The methods disagree on it if two put it in opposite orders, each by more than any stated margin, and it's otherwise too close to tell if one is within that margin. Signs are counted likewise. A percentage is null where the mean size is within the margin. Agreement between methods doesn't show that they're right.", "quantities": [{"quantity": "barrier for hopping, in the easiest direction, in eV", "methods_and_checks": ["Plane-wave PAW in the DFT code. Sites and paths were searched on a learned potential that was corrected to each member's first method, and were converged in every semilocal one, while any hybrid's values are single points. A barrier for hopping is the highest saddle on the lowest route that was found from the adatom's lowest site to a copy of it, less that site's energy. On flat faces, mostly of metals, r²SCAN+rVV10's barriers have a median error of 26% against 87 measurements, which misses our mark of 20%."], "members": [{"member": "Mg(0001)", "r²SCAN+rVV10": 0.047, "PBEsol": 0.035, "RPBE": 0.04}, {"member": "Al(111)", "r²SCAN+rVV10": 0.063, "PBEsol": 0.054, "RPBE": 0.049}, {"member": "Ti(0001)", "note": "Its own record lists a doubt.", "PBEsol": 0.087, "r²SCAN+rVV10": 0.043, "RPBE": 0.098}, {"member": "Co(0001)", "RPBE": 0.048, "r²SCAN+rVV10": 0.076}, {"member": "fcc Co(111)", "RPBE": 0.043, "r²SCAN+rVV10": 0.074}, {"member": "Ni(111)", "RPBE": 0.055, "r²SCAN+rVV10": 0.072}, {"member": "Cu(111)", "r²SCAN+rVV10": 0.055, "PBEsol": 0.055, "RPBE": 0.044}, {"member": "Zn(0001)", "r²SCAN+rVV10": 0.009, "PBEsol": 0.013, "RPBE": 0.018}, {"member": "Zr(0001)", "note": "Its own record lists a doubt.", "PBEsol": 0.112, "r²SCAN+rVV10": 0.197, "RPBE": 0.123}, {"member": "Ru(0001)", "note": "Its own record lists a doubt.", "r²SCAN+rVV10": 0.1, "PBEsol": 0.099, "RPBE": 0.074}, {"member": "Rh(111)", "note": "Its own record lists a doubt.", "PBEsol": 0.112, "r²SCAN+rVV10": 0.107, "RPBE": 0.084}, {"member": "Pd(111)", "note": "Its own record lists a doubt.", "PBEsol": 0.129, "r²SCAN+rVV10": 0.131, "RPBE": 0.107}, {"member": "Ag(111)", "r²SCAN+rVV10": 0.066, "PBEsol": 0.074, "RPBE": 0.038}, {"member": "Hf(0001)", "note": "Its own record lists a doubt.", "PBEsol": 0.161, "r²SCAN+rVV10": 0.23, "RPBE": 0.15}, {"member": "Re(0001)", "r²SCAN+rVV10": 0.143, "PBEsol": 0.134, "RPBE": 0.109}, {"member": "Os(0001)", "r²SCAN+rVV10": 0.137, "PBEsol": 0.131, "RPBE": 0.101}, {"member": "Ir(111)", "r²SCAN+rVV10": 0.143, "PBEsol": 0.137, "RPBE": 0.104}, {"member": "Au(111)", "r²SCAN+rVV10": 0.099, "PBEsol": 0.107, "RPBE": 0.08}], "agreement": {"margin": 0.02, "RPBE against r²SCAN+rVV10": {"on_each_member's_sign": {"agree": 17, "disagree": 0, "too_close_to_tell": 1}, "on_each_pair's_order": {"agree": 102, "disagree": 5, "too_close_to_tell": 46}, "mean_difference": -0.0237, "mean_absolute_difference_as_percent_of_the_mean_size": 31.0, "mean_absolute_difference_in_changes_between_members_as_percent_of_their_mean_size": 47.2}, "PBEsol against r²SCAN+rVV10": {"on_each_member's_sign": {"agree": 14, "disagree": 0, "too_close_to_tell": 1}, "on_each_pair's_order": {"agree": 75, "disagree": 2, "too_close_to_tell": 28}, "mean_difference": -0.00867, "mean_absolute_difference_as_percent_of_the_mean_size": 17.1, "mean_absolute_difference_in_changes_between_members_as_percent_of_their_mean_size": 43.1}}}, {"quantity": "barrier for exchange with a surface atom, in eV", "methods_and_checks": ["Plane-wave PAW in the DFT code. Sites and paths were searched on a learned potential that was corrected to each member's first method, and were converged in every semilocal one, while any hybrid's values are single points. In an exchange the adatom takes a surface atom's place, and that atom becomes the adatom. On flat faces, mostly of metals, r²SCAN+rVV10's barriers have a median error of 26% against 87 measurements, which misses our mark of 20%."], "members": [{"member": "Mg(0001)", "r²SCAN+rVV10": 0.561, "PBEsol": 0.504, "RPBE": 0.553}, {"member": "Au(111)", "r²SCAN+rVV10": 0.56, "PBEsol": 0.72, "RPBE": 0.315}], "agreement": {"margin": 0.02, "all methods": {"on_each_member's_sign": {"agree": 2, "disagree": 0}, "on_each_pair's_order": {"agree": 0, "disagree": 1}}, "PBEsol against r²SCAN+rVV10": {"on_each_member's_sign": {"agree": 2, "disagree": 0}, "on_each_pair's_order": {"agree": 0, "disagree": 0, "too_close_to_tell": 1}, "mean_difference": 0.0515, "mean_absolute_difference_as_percent_of_the_mean_size": 19.4, "mean_absolute_difference_in_changes_between_members_as_percent_of_their_mean_size": null}, "RPBE against r²SCAN+rVV10": {"on_each_member's_sign": {"agree": 2, "disagree": 0}, "on_each_pair's_order": {"agree": 0, "disagree": 0, "too_close_to_tell": 1}, "mean_difference": -0.127, "mean_absolute_difference_as_percent_of_the_mean_size": 22.6, "mean_absolute_difference_in_changes_between_members_as_percent_of_their_mean_size": null}}}, {"quantity": "adsorption energy, in eV", "methods_and_checks": ["Plane-wave PAW in the DFT code. Sites and paths were searched on a learned potential that was corrected to each member's first method, and were converged in every semilocal one, while any hybrid's values are single points. An adsorption energy is from the clean slab and the free atom, and is negative where the atom binds. Against 26 measured adsorption energies of metal atoms, nearly all on metals, r²SCAN+rVV10's median error is 26% (0.53 eV; always guessing the measured median gives 15%), and it binds too strongly in 21. That misses our mark of 10%."], "members": [{"member": "Mg(0001)", "r²SCAN+rVV10": -0.616, "PBEsol": -0.63, "RPBE": -0.192}, {"member": "Al(111)", "r²SCAN+rVV10": -0.955, "PBEsol": -0.962, "RPBE": -0.42}, {"member": "Ti(0001)", "note": "Its own record lists a doubt.", "PBEsol": -1.865, "r²SCAN+rVV10": -1.707, "RPBE": -1.185}, {"member": "Co(0001)", "RPBE": -0.919, "r²SCAN+rVV10": -1.764}, {"member": "fcc Co(111)", "RPBE": -0.951, "r²SCAN+rVV10": -1.866}, {"member": "Ni(111)", "RPBE": -1.098, "r²SCAN+rVV10": -1.862}, {"member": "Cu(111)", "r²SCAN+rVV10": -1.523, "PBEsol": -1.413, "RPBE": -0.73}, {"member": "Zn(0001)", "r²SCAN+rVV10": -0.494, "PBEsol": -0.457, "RPBE": -0.094}, {"member": "Zr(0001)", "note": "Its own record lists a doubt.", "PBEsol": -1.773, "r²SCAN+rVV10": -1.854, "RPBE": -1.137}, {"member": "Ru(0001)", "note": "Its own record lists a doubt.", "r²SCAN+rVV10": -2.072, "PBEsol": -1.98, "RPBE": -1.23}, {"member": "Rh(111)", "note": "Its own record lists a doubt.", "PBEsol": -2.002, "r²SCAN+rVV10": -2.099, "RPBE": -1.234}, {"member": "Pd(111)", "note": "Its own record lists a doubt.", "PBEsol": -2.216, "r²SCAN+rVV10": -2.293, "RPBE": -1.41}, {"member": "Ag(111)", "r²SCAN+rVV10": -1.082, "PBEsol": -1.11, "RPBE": -0.347}, {"member": "Hf(0001)", "note": "Its own record lists a doubt.", "PBEsol": -1.844, "r²SCAN+rVV10": -2.028, "RPBE": -1.221}, {"member": "Re(0001)", "r²SCAN+rVV10": -2.024, "PBEsol": -1.89, "RPBE": -1.18}, {"member": "Os(0001)", "r²SCAN+rVV10": -2.112, "PBEsol": -2.001, "RPBE": -1.247}, {"member": "Ir(111)", "r²SCAN+rVV10": -2.078, "PBEsol": -1.942, "RPBE": -1.177}, {"member": "Au(111)", "r²SCAN+rVV10": -1.414, "PBEsol": -1.391, "RPBE": -0.619}], "agreement": {"margin": 0.02, "all methods": {"on_each_member's_sign": {"agree": 18, "disagree": 0}, "on_each_pair's_order": {"agree": 133, "disagree": 8, "too_close_to_tell": 12}}, "RPBE against r²SCAN+rVV10": {"on_each_member's_sign": {"agree": 18, "disagree": 0}, "on_each_pair's_order": {"agree": 134, "disagree": 6, "too_close_to_tell": 13}, "mean_difference": 0.747, "mean_absolute_difference_as_percent_of_the_mean_size": 45.1, "mean_absolute_difference_in_changes_between_members_as_percent_of_their_mean_size": 29.8}, "PBEsol against r²SCAN+rVV10": {"on_each_member's_sign": {"agree": 15, "disagree": 0}, "on_each_pair's_order": {"agree": 100, "disagree": 2, "too_close_to_tell": 3}, "mean_difference": 0.0583, "mean_absolute_difference_as_percent_of_the_mean_size": 5.3, "mean_absolute_difference_in_changes_between_members_as_percent_of_their_mean_size": 14.4}}}]}